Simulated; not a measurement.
{"formula": "Li3Bi2NpSe6", "space_group": "C2/m", "property": "Bader charges", "method": {"name": "r²SCAN, with Bader's analysis of the density", "program": "our DFT code", "known_error": "In our tests on over 100 crystals, our DFT code's and VASP's mean charges of an element differed by 0.01 e in the median, and by about 0.3 e at most, in perchlorates, where our DFT code's match a calculation with all the electrons."}, "notes": ["A Bader charge is not an oxidation state: in a salt it's usually smaller, and in an alloy it also counts how the atoms share the space.", "Our own script averages the atoms' charges, and gives any maximum of the density on a bond between two like atoms of a non-metal or metalloid to those atoms.", "The values leave out spin–orbit coupling.", "The remaining notes are on the crystal's structure and ground state.", "A partly filled 5f shell has several states in r²SCAN, and a calculation can end in one that is up to 0.1 eV per atom above the lowest, with another gap and another ranking of the magnetic orders.", "The ground state's moments on neptunium are the spins alone, without the orbital moments that spin–orbit coupling brings. The real moments on neptunium, and their order, may be quite different, or they may vanish.", "r²SCAN puts the filled 5f levels of neptunium too high and the empty ones too low, so the real gap may be much wider than r²SCAN's.", "The ground state's band edges weren't searched for again with spin–orbit coupling, so its gap with that may be too wide. The ground state's two gaps alone don't show whether spin–orbit coupling has inverted the bands.", "With spin–orbit coupling a gap in r²SCAN is usually too narrow, unless the bands are inverted, so it needn't be nearer the real one than the gap without.", "r²SCAN can choose the wrong magnetic order, or give one to a crystal that really has none."], "caution": "The crystal's structure or ground state is in some doubt; see the notes after the results.", "values": {"mean_charges_e": {"Li": 0.91, "Bi": 1.16, "Np": 1.8, "Se": -1.14}, "mean_basin_volumes_Å3": {"Li": 4.2, "Bi": 23.2, "Np": 22.0, "Se": 35.5}}, "structure": {"cell": {"a": 7.16, "b": 12.438, "c": 7.01, "beta": 109.56}, "sites": [["Li", "2a", 0, 0, 0], ["Li", "4g", 0, 0.3192, 0], ["Bi", "4h", 0, 0.1652, 0.5], ["Np", "2d", 0, 0.5, 0.5], ["Se", "4i", 0.2513, 0, 0.762], ["Se", "8j", 0.2477, 0.1666, 0.2391]], "relaxed_in": "r²SCAN", "starting_structure": "a calculated one from the Alexandria database"}, "ground_state": {"method": "r²SCAN", "program": "our DFT code", "energy_above_hull_meV_per_atom": 4, "magnetic_order": "antiferromagnetic", "kind_of_order_is_decided_in_this_method": false}, "notes_on_the_results": {"notes": ["The remaining notes are on the crystal's structure and ground state.", "Its orders lie further apart than couplings of spins could put them, mostly by their fillings of the 5f orbitals, so the order is in doubt."]}, "run_times": {"this_property": ["Our DFT code, r²SCAN single point with Bader charges (24 atoms, 80 k-points, spin-polarised): 42 min on 16 vCPUs (Intel Xeon)."]}}